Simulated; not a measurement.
{"formula": "InAs", "space_group": "F-43m", "property": "a dopant's or impurity's charge states, levels and formation energy", "of": {"defect": "interstitial N"}, "series": ["Guests between the atoms in InAs (F-43m)", "N between the atoms in different crystals"], "results": {"r²SCAN+rVV10": {"method": {"name": "r²SCAN+rVV10 supercell at one k-point, searched from several starting structures in PBEsol, corrected for its size, and set against HSE06's band edges, with the energies of the states that are stable or nearly so from a larger supercell of 128 atoms at four k-points", "program": "VASP 6.6.1 for the supercells and the alignment of the band edges, and our DFT code for the host's permittivities, gap in HSE06 and competing phases, with our own scripts for the search, the relaxations and the size correction", "known_error": "As it's run here, against 10 measured levels of interstitials (all in Si or Ge), this method was 0.08 eV off on average, or 7% of the gap (18% at worst), where guessing mid-gap is 27% off. Any that it didn't find in the gap (2) count as at its edge. That passed our mark. For impurities of all sorts it missed our pass mark in Ge, since it lacked over a fifth of the levels and it often mistook the change from one guest to another: 29 levels were 24% of the gap off on average, and mostly too high. The tests of the method as it's run here weren't blind: the calculation, and our rules for which values count, were refined after results on those cases had been seen, though nothing was fitted to them. Formation energies were checked only for 8 interstitial 3d metals in Si, and were 0.43 eV (16%) from measured ones on average, and mostly too low.", "formation_energies": "They are VASP's, all raised by 0.09 eV, which is our DFT code's difference from it on single points at a charge of +1, each with its own elements. That is because VASP's PAW files here are lighter."}, "values": {"host_band_gap_in_HSE06_eV": 0.43, "stable_charges": [1, 0], "transition_levels": [{"charges": "+1/0", "above_valence_band_eV": 0.29, "below_conduction_band_eV": 0.14}], "formation_energy_with_fermi_level_at_valence_band_top_eV": {"+1": 3.7, "0": 3.99, "-1": 5.01}, "formation_energy_with_fermi_level_in_mid_gap_eV": 3.91, "growth_for_these_energies": {"favours_the_defect": "most", "chemical_potentials_from_elements_at_0_K_eV": {"N": -1.03}, "in_equilibrium_with": ["N₂ gas at 1000 K and 1 bar"]}, "unpaired_electrons": {"+1": 2, "0": 1}}, "bader_charges": {"method": "Bader's partition of r²SCAN+rVV10's density in our DFT code, on VASP's structures and spins, in units of e. They are usually much smaller than formal charges.", "by_the_cell's_charge": {"+1": {"guest": -1.24, "nearest_neighbours": [{"element": "In", "count": 1, "mean_charge": 1.04, "in_the_perfect_crystal": 0.84}, {"element": "As", "count": 1, "mean_charge": 0.2, "in_the_perfect_crystal": -0.84}]}, "0": {"guest": -1.45, "nearest_neighbours": [{"element": "In", "count": 2, "mean_charge": 1.06, "in_the_perfect_crystal": 0.84}, {"element": "As", "count": 1, "mean_charge": 0.15, "in_the_perfect_crystal": -0.84}]}}}, "second_code": {"method": "Our DFT code repeated the stable states in r²SCAN+rVV10 as single points on VASP's structures and spins, with its own PAW files and its own energies of the elements. It then searched each for a lower electronic state, with the spin free and the atoms held. The structures, the band edges, any change in a larger supercell and any hydrogen-like estimate are taken from the first calculation, so those aren't checked.", "levels_above_valence_band": {"(+1/0)": {"VASP_eV": 0.29, "dft_eV": 0.29, "difference_as_percent_of_the_gap": -0.5}}, "formation_energy_from_the_elements_in_mid_gap": {"VASP_eV": 2.79, "dft_eV": 2.88, "difference_as_percent": 3.2}, "search_by_charge": {"+1": "It found no state more than 0.05 eV lower.", "0": "It found no state more than 0.05 eV lower."}}}, "HSE06": {"method": {"name": "HSE06 supercell at one k-point, with the atoms relaxed from where r²SCAN+rVV10 left them after a search in PBEsol, and corrected for its size, with r²SCAN+rVV10's changes of energy in a larger supercell of 128 atoms at four k-points", "program": "Our DFT code, after the semilocal runs in VASP 6.6.1, with our own scripts for the search, the relaxations and the size correction", "known_error": "As it's run here, against 9 measured levels of interstitials (all in Si or Ge), this method was 0.13 eV off on average, or 12% of the gap (28% at worst), where guessing mid-gap is 26% off. Any that it didn't find in the gap (2) count as at its edge. That missed our pass mark, since it lacked over a fifth of the levels. It gave no value for 1 more. For impurities of all sorts it missed our pass mark in Ge, since it lacked over a fifth of the levels and it often mistook the change from one guest to another: 30 levels were 24% of the gap off on average, and mostly too high. The tests of the method as it's run here weren't blind: the calculation, and our rules for which values count, were refined after results on those cases had been seen, though nothing was fitted to them."}, "values": {"host_band_gap_eV": 0.43, "stable_charges": [1, 0], "transition_levels": [{"charges": "+1/0", "above_valence_band_eV": 0.27, "below_conduction_band_eV": 0.16}], "capture_of_a_carrier": {"check_of_the_relaxation_energy": {"method": "r²SCAN+rVV10 in VASP, on its own structures, corrected for each cell's size", "in_the_first_supercell_at_one_k_point_eV": 0.29, "in_128_atoms_with_four_k_points_eV": 0.18, "note": "If the defect's level is nearly degenerate, those four can hide a real Jahn–Teller distortion, and that cell's value may itself be too low."}, "doubt": "In r²SCAN+rVV10 a larger supercell with four k-points makes the relaxation energy 38% lower. If the defect's level is nearly degenerate, those four can hide a real Jahn–Teller distortion, and that cell's value may itself be too low. Neither cell's value is known to be right. This capture's own is the first cell's, so it and the distance, Huang–Rhys factor, barrier and emission that go with it can't be trusted. The zero-phonon line doesn't depend on it.", "charge_before": 0, "captures": "hole", "zero_phonon_line_eV": 0.27, "relaxation_energy_eV": 0.3, "mean_phonon_energy_meV": 25, "huang_rhys_factor": null, "classical_barrier_to_nonradiative_capture_eV": null, "emission_peak_if_radiative_eV": null, "emission_width_at_300_K_eV": null}}}, "DD-RSH-CAM": {"method": {"name": "DD-RSH-CAM supercell at one k-point, with the atoms relaxed from where r²SCAN+rVV10 left them after a search in PBEsol, and corrected for its size, with r²SCAN+rVV10's changes of energy in a larger supercell of 128 atoms at four k-points", "program": "Our DFT code, after the semilocal runs in VASP 6.6.1, with our own scripts for the search, the relaxations and the size correction", "known_error": "As it's run here, against 9 measured levels of interstitials (all in Si or Ge), this method was 0.23 eV off on average, or 20% of the gap (54% at worst), and mostly too high, where guessing mid-gap is 26% off. Any that it didn't find in the gap (2) count as at its edge. That missed our pass mark, since it lacked over a fifth of the levels. It gave no value for 1 more. For impurities of all sorts it missed our pass mark in Ge, since it lacked over a fifth of the levels and it often mistook the change from one guest to another: 30 levels were 23% of the gap off on average, and mostly too high. The tests of the method as it's run here weren't blind: the calculation, and our rules for which values count, were refined after results on those cases had been seen, though nothing was fitted to them."}, "values": {"host_band_gap_eV": 0.53, "stable_charges": [1, 0], "transition_levels": [{"charges": "+1/0", "above_valence_band_eV": 0.36, "below_conduction_band_eV": 0.17}], "capture_of_a_carrier": {"check_of_the_relaxation_energy": {"method": "r²SCAN+rVV10 in VASP, on its own structures, corrected for each cell's size", "in_the_first_supercell_at_one_k_point_eV": 0.29, "in_128_atoms_with_four_k_points_eV": 0.18, "note": "If the defect's level is nearly degenerate, those four can hide a real Jahn–Teller distortion, and that cell's value may itself be too low."}, "doubt": "In r²SCAN+rVV10 a larger supercell with four k-points makes the relaxation energy 38% lower. If the defect's level is nearly degenerate, those four can hide a real Jahn–Teller distortion, and that cell's value may itself be too low. Neither cell's value is known to be right. This capture's own is the first cell's, so it and the distance, Huang–Rhys factor, barrier and emission that go with it can't be trusted. The zero-phonon line doesn't depend on it.", "charge_before": 0, "captures": "hole", "zero_phonon_line_eV": 0.36, "relaxation_energy_eV": 0.31, "mean_phonon_energy_meV": 23, "huang_rhys_factor": null, "classical_barrier_to_nonradiative_capture_eV": null, "emission_peak_if_radiative_eV": null, "emission_width_at_300_K_eV": null}}}}, "agreement": "The functionals r²SCAN+rVV10, HSE06 and DD-RSH-CAM agree that this defect can turn positive (a donor level), and that it is stable at a charge of +1 and 0. A level counts here however deep it is, and needn't dope the crystal. The one level that can be compared is (+1/0): r²SCAN+rVV10, HSE06 and DD-RSH-CAM put it 67%, 63% and 68% of the way up their gaps, and differ by 5% of the gap. These results aren't independent: the hybrids start from r²SCAN+rVV10's structures and spins, or from each other's, and try no other charge, and r²SCAN+rVV10 takes HSE06's band edges.", "formation_energy_from_the_elements_in_mid_gap": {"about": "The guest comes from its element at 0 K, and any atom that it replaces returns to its own, so no compound limits their chemical potentials. The Fermi level is in the middle of HSE06's gap, and each method has its own lowest charge there. The elements have r²SCAN's structures and magnetic orders in each method, but for weak moments and moves worth under 0.05 eV, and any change that r²SCAN found in a larger supercell is added in each. Unless it's noted otherwise, the r²SCAN and rev-vdW-DF2 values are VASP's, shifted by our DFT code's difference from it on single points in r²SCAN. The HSE06 value comes from the same code and supercells as its levels, with no dispersion forces. The rev-vdW-DF2 value comes from single points in VASP on r²SCAN's structures and spins, at each charge within 0.5 eV of the lowest in r²SCAN. HSE06's and rev-vdW-DF2's formation energies haven't been checked against measurements.", "r²SCAN+rVV10": {"program": "VASP, shifted towards our DFT code", "charge": 1, "energy_eV": 2.88}, "HSE06": {"program": "our DFT code", "charge": 1, "energy_eV": 3.28, "by_charge_with_fermi_level_at_valence_band_top_eV": {"+1": 3.07, "0": 3.34}}, "rev-vdW-DF2": {"program": "VASP, shifted towards our DFT code", "charge": 1, "energy_eV": 2.87}, "agreement": {"on_the_sign": "they agree", "spread_eV": 0.41, "spread_as_percent_of_the_mean_size": 14}}, "explaining_quantities": {"about": "These are for the first supercell, and the charges that came out stable, except those whose energy is only an estimate. Each functional relaxes from the last one's structure, and stops once it's predicted to gain under 8 meV more (16 in r²SCAN, after its first step), so distances may be a few hundredths of an Å off its own minimum, or still the last one's. One k-point can split bonds that should be equal, by as much as 6% for a soft centre in a narrow gap, and so a splitting of that size doesn't show a real distortion. A guest's move off its site may be false too. Orbitals are Kohn–Sham ones at the supercell's one k-point, which misses the band edges, and count from that functional's own valence-band top with no correction for the cell's charge, so they aren't transition levels. The nearest atoms needn't all be bonded.", "host_band_edges_on_r²SCAN+rVV10's_structure_with_the_mean_potentials_aligned": {"r²SCAN+rVV10": {"valence_band_top_eV": 0.0, "conduction_band_bottom_eV": 0.13}, "HSE06": {"valence_band_top_eV": -0.16, "conduction_band_bottom_eV": 0.26}}, "host_static_permittivity_in_HSE06_principal_values": [14.7, 14.7, 14.7], "r²SCAN+rVV10": {"moments_and_shares": "within VASP's atomic spheres", "by_charge": {"+1": {"nearest_atoms_Å": {"As": [1.8], "In": [2.18, 2.26, 3.49]}, "largest_move_of_a_host_atom_Å": 0.9, "the_cell's_moment_μB": 2, "moment_on_the_guest_μB": 0.5, "highest_filled_orbital": {"eV": -0.18, "percent_on_the_guest": 0}, "lowest_empty_orbital": {"eV": 0.42, "percent_on_the_guest": 40}}, "0": {"nearest_atoms_Å": {"As": [1.79, 3.48], "In": [2.09, 2.16]}, "largest_move_of_a_host_atom_Å": 0.71, "the_cell's_moment_μB": 1, "moment_on_the_guest_μB": 0.11, "highest_filled_orbital": {"eV": 0.1, "percent_on_the_guest": 23}, "lowest_empty_orbital": {"eV": 0.9, "percent_on_the_guest": 13}}}}, "HSE06": {"moments_and_shares": "Hirshfeld's and Voronoi's, in our DFT code", "by_charge": {"+1": {"nearest_atoms_Å": {"As": [1.77], "In": [2.18, 2.25, 3.55]}, "largest_move_of_a_host_atom_Å": 0.86, "the_cell's_moment_μB": 2, "moment_on_the_guest_μB": 0.62, "highest_filled_orbital": {"eV": -0.25, "percent_on_the_guest": 0}, "lowest_empty_orbital": {"eV": 0.87, "percent_on_the_guest": 39}}, "0": {"nearest_atoms_Å": {"As": [1.78, 3.56], "In": [2.1, 2.14]}, "largest_move_of_a_host_atom_Å": 0.72, "the_cell's_moment_μB": 1, "moment_on_the_guest_μB": 0.12, "highest_filled_orbital": {"eV": 0.02, "percent_on_the_guest": 13}, "lowest_empty_orbital": {"eV": 1.4, "percent_on_the_guest": 10}}}}, "DD-RSH-CAM": {"moments_and_shares": "Hirshfeld's and Voronoi's, in our DFT code", "by_charge": {"+1": {"nearest_atoms_Å": {"As": [1.77], "In": [2.18, 2.26, 3.54]}, "largest_move_of_a_host_atom_Å": 0.84, "the_cell's_moment_μB": 2, "moment_on_the_guest_μB": 0.72, "highest_filled_orbital": {"eV": -0.24, "percent_on_the_guest": 0}, "lowest_empty_orbital": {"eV": 1.04, "percent_on_the_guest": 36}}, "0": {"nearest_atoms_Å": {"As": [1.77, 3.54], "In": [2.09, 2.13]}, "largest_move_of_a_host_atom_Å": 0.71, "the_cell's_moment_μB": 1, "moment_on_the_guest_μB": 0.14, "highest_filled_orbital": {"eV": 0.04, "percent_on_the_guest": 11}, "lowest_empty_orbital": {"eV": 1.4, "percent_on_the_guest": 10}}}}}, "structure": {"host": {"relaxed_in": "r²SCAN+rVV10", "relaxed_by": "our DFT code", "cell": {"a": 6.082}, "sites": [["In", "4a", 0, 0, 0], ["As", "4c", 0.25, 0.25, 0.25]], "starting_structure": "a measured one from the Crystallography Open Database"}, "defect_in_r²SCAN+rVV10": {"supercell_vectors_Å": [[9.123, 0.0, -9.123], [0.0, 9.123, -9.123], [9.123, 9.123, 0.0]], "the_16_nearest_atoms_from_the_guest_by_charge_Å": {"+1": [["As", -1.69, -0.19, 0.58], ["In", 0.73, 1.56, -1.33], ["In", 0.84, -1.37, 1.58], ["In", -2.74, -1.55, -1.52], ["As", 2.14, 0.05, -2.9], ["As", 2.17, -2.98, 0.05], ["As", 2.08, 3.15, 0.22], ["In", -2.75, 1.93, 1.87], ["As", 2.13, 0.19, 3.21], ["As", -0.96, -2.89, -2.87], ["In", 3.72, -1.44, -1.42], ["As", -0.91, 3.06, -2.81], ["As", -0.86, -2.85, 3.09], ["In", 3.69, 1.68, 1.7], ["As", -0.94, 3.21, 3.22], ["In", 0.56, -1.38, -4.43]], "0": [["As", -0.2, -1.73, 0.45], ["In", 1.57, 0.58, -1.26], ["In", -1.3, 0.77, 1.54], ["As", 0.07, 1.94, -2.88], ["In", -1.59, -2.88, -1.43], ["As", -3.01, 2.01, 0.08], ["As", 3.18, 1.92, 0.26], ["In", 1.74, -2.82, 1.8], ["As", 0.2, 1.99, 3.27], ["In", -1.44, 3.52, -1.41], ["As", -2.93, -1.17, -2.87], ["As", -2.79, -1.01, 3.07], ["In", 1.7, 3.51, 1.74], ["As", 3.08, -1.05, -2.78], ["In", -1.39, 0.36, -4.37], ["In", -4.46, 0.36, -1.36]]}}}, "notes": {"on all the methods": ["Charges from +1 to −3 were calculated, in a supercell of 54 atoms whose images lie 12.9 Å apart. There, at one mean-value k-point, away from Γ, VASP relaxed 73 defect structures with PBEsol, and then, with r²SCAN+rVV10, the best at each charge that the defect held. A relaxation stops, often at its first step in the second functional, once it is predicted to gain under 4 meV more in the first or 8 meV in the second (16 after its first step), and that gain is counted. One that runs out of steps may have up to 50 meV left. The size correction (after Kumagai and Oba) uses a static permittivity of 14.7, from our DFT code's perturbation theory with HSE06. Of the structures in PBEsol, 36 began from random places, at charges of +1, 0 and −1, and one of these came to no usable end. Where PBEsol left other forms near the best there, the lowest few were relaxed in r²SCAN+rVV10 too. Last, five in PBEsol began from the best structure of a nearby charge. That stage, with its finds carried to nearby charges, lowered the first supercell's own state by 0.05 eV at +1 and 0.08 eV at 0. Since the first supercell's size can decide between close structures, three more of them, at a charge of +1, were relaxed in r²SCAN+rVV10 in a larger one too. So was one that came of relaxing a winner's structure at a nearby charge in the first supercell, at a charge of 0. For the charge +1 such a structure lies 0.19 eV (44% of HSE06's gap) below the earlier choice there, and 0.08 eV above it in the first supercell. It takes that one's place in both cells, in another spin that lowers it further in the first. A structure that was replaced didn't go on to the hybrids, in which it could be the lower.", "Only its likeliest places and some random ones were calculated, so a lower one may have been missed.", "A guest that takes a host atom's site, and leaves that atom between the others, can count as this defect too, but the search often misses such forms. The values aren't compared with those of the two as separate defects, which may cost less.", "Only the nearest neighbours are listed, so longer bonds may be left out.", "Every value leaves out spin–orbit coupling, which in r²SCAN+rVV10 narrows the host's gap by 0.11 eV (80%).", "The host was relaxed with its symmetry kept. On a coarser k-mesh that both codes took, VASP's gap with the supercell's PAW files differs from our DFT code's in HSE06 by −0.006 eV (−1.5%), and in DD-RSH-CAM by −0.042 eV (−7.8%). The conduction-band bottom is set by our DFT code's gap, so depths below it from VASP's cells would change by as much against VASP's own.", "DD-RSH-CAM's share of exact exchange comes from the electronic permittivity in HSE06, since r²SCAN nearly closes the gap, and wasn't made self-consistent. Fitted to the screening in the random-phase approximation on r²SCAN's bands, its inverse range is 1.17 Å⁻¹.", "Spin–orbit coupling closes the host's gap in r²SCAN, or nearly does, and may invert its bands, so that gap's change may understate how far the edges move.", "The search can still miss a lower structure. In 91 settled defects of a random sample, twelve further random starting structures at each charge that they held lowered the least energy at some Fermi level by over 0.1 eV in 11, in r²SCAN's first supercell. The median of those falls was 0.4 eV (17% of the gap), and the largest 1.9 eV. Counting unstable charges too, 27 of 424 states fell by over 0.1 eV. This record's values include no such further random structures.", "At a charge of +1 and 0, the stage with random starts replaced the search's earlier state, for a gain of under 0.5 eV. That earlier state may not have gone on to any larger supercell or hybrid, where it could be the lower. ", "To scale any error here, 0.1 eV is 23% of this crystal's gap in HSE06. The tests and other runs of ours that the methods' notes cite mostly used earlier builds of the programs."], "on r²SCAN+rVV10": ["Aligned by the mean electrostatic potential, HSE06's valence-band top lies 0.16 eV below r²SCAN+rVV10's, and its conduction-band bottom 0.14 eV above r²SCAN+rVV10's, whose gap is 0.13 eV with the supercell's settings. Unless it is said below, a deep level stays put while those edges move, so its depth changes by that edge's shift.", "With r²SCAN+rVV10, VASP also relaxed the states that are stable or nearly so in a larger supercell, of 128 atoms whose images lie 17.2 Å apart, and corrected them likewise. That changed their energies by +0.04 eV at +1, +0.07 eV at 0 and +0.38 eV at −1. In that cell they and the perfect crystal were last relaxed with four k-points in place of one, which by itself changed their energies by up to 0.13 eV. The results include those changes, while the structures are the first cell's. Any other charge takes the change of the nearest one that was repeated, or of that one's earlier structure where the larger cell chose another. Counting from the valence-band top, and with the structures that the larger cell chose, the first cell alone gave (+1/0) at 0.26 eV.", "At a charge of 0, with one unpaired electron and 67% of the atoms' spin on one As and one N, it has 1 As at 1.79 Å and 2 In at 2.09 to 2.16 Å, and one As atom has moved 0.7 Å away from it. At a charge of +1, with two unpaired electrons and 68% of the atoms' spin on one N and one As, it has 1 As at 1.80 Å and 1 In at 2.18 Å, and one As atom has moved 0.9 Å away from it.", "At a charge of −1 it or the atoms near it can rearrange, but the best such structure that was found misses being stable by 0.60 eV where it comes nearest: it has 1 As at 1.81 Å and 2 In at 2.09 to 2.21 Å, and one In atom has moved 1.2 Å towards it.", "From its element at 0 K, whatever else that would form, it costs 1.03 eV less.", "With the Fermi level at the valence-band top, the formation energy is 7.00 eV at a charge of −2 and 8.20 eV at −3. By these runs those charges are never stable, and in a larger cell the defect may not keep them.", "N₂ is taken as no richer than at 1000 K and 1 bar, and all else is at 0 K.", "The chemical potentials rest on energies at 0 K in r²SCAN+rVV10, by our DFT code, of the elements, the host and any competing phases, each relaxed within its symmetry and searched for lower magnetic states in small cells. Those phases were picked from lists of known and predicted crystals by earlier calculations and learned potentials' estimates, so one may have been missed. Unmeasured cells that seem to be only the host with a little of the guest weren't counted."], "on HSE06": ["Our DFT code then relaxed the perfect cell and six of the defect's structures in HSE06, on the same lattice but without dispersion forces. The perfect cell's atoms hardly moved. The valence-band top is the perfect cell's highest level, moved by HSE06's step from its k-point to the true top, and the gap of 0.4 eV is HSE06's by our DFT code.", "At each structure's end our DFT code searched for a lower electronic state, with the net spin free. The atoms were held in that search, so it can miss a state that is lower only once they have moved. For the states that count it found none more than 0.03 eV lower.", "With r²SCAN+rVV10, VASP also relaxed the states that are stable or nearly so in a larger supercell, of 128 atoms whose images lie 17.2 Å apart, and corrected them likewise. That changed their energies by +0.04 eV at +1, +0.07 eV at 0 and +0.38 eV at −1. In that cell they and the perfect crystal were last relaxed with four k-points in place of one, which by itself changed their energies by up to 0.13 eV. HSE06 wasn't run in that cell, and its energies at those charges are given the same changes. Any other charge takes the change of the nearest one that was repeated, or of that one's earlier structure where the larger cell chose another.", "As the Fermi level rises through the gap, the defect's charge goes from +1 to 0. (+1/0) lies 0.27 eV above the valence-band top and 0.16 eV below the conduction-band bottom. No negative state was found to be stable in the gap.", "Counting from the valence-band top, the study from r²SCAN+rVV10's energies, in the same gap, has (+1/0) at 0.29 eV.", "At a charge of 0, with one unpaired electron and 52% of the atoms' spin on one As, it has 1 As at 1.78 Å and 2 In at 2.10 to 2.14 Å, and one As atom has moved 0.7 Å away from it. At a charge of +1, with two unpaired electrons and 65% of the atoms' spin on one As and one N, it has 1 As at 1.77 Å, and one As atom has moved 0.9 Å away from it.", "At a charge of −1 it can rearrange, but the best such structure that was found misses being stable by 0.75 eV where it comes nearest: it has 1 As at 1.80 Å and 2 In at 2.06 to 2.19 Å, and one In atom has moved 1.2 Å towards it.", "The defect's own relaxation in HSE06 gained 0.03 eV at +1, 0.04 eV at 0, 0.03 eV at −1, 0.01 eV at −2 and 0.02 eV at −3.", "At a charge of 0 the defect can capture a hole from the valence-band top, which frees 0.27 eV. The atoms then move, by 3.0 amu^½ Å in mass-weighted distance, and give 0.30 eV to phonons. Of that relaxation, 0.05 eV is the correction for the cell's size, mostly for the ions' polarisation beyond it. The motion and its forces are only those within the cell. By the forces that set off that motion, the phonons' mean energy is 25 meV. Any error in HSE06's gap passes into these energies. This hybrid's light, as it's calculated here, wasn't checked against measurement. In r²SCAN+rVV10 a larger supercell with four k-points makes the relaxation energy 38% lower. If the defect's level is nearly degenerate, those four can hide a real Jahn–Teller distortion, and that cell's value may itself be too low. Neither cell's value is known to be right. This capture's own is the first cell's, so it and the distance, Huang–Rhys factor, barrier and emission that go with it can't be trusted. The zero-phonon line doesn't depend on it.", "The search can miss holes that are trapped on separate anions, and the hybrid was given a further start for them only where its notes say so, on one choice of atoms. So a state with several holes may lie lower than any here, by some tenths of an eV or more, which would move or add levels on the valence band's side."], "on DD-RSH-CAM": ["Our DFT code then relaxed the perfect cell and six of the defect's structures in DD-RSH-CAM, on the same lattice but without dispersion forces. The perfect cell's atoms hardly moved. The valence-band top is the perfect cell's highest level, moved by DD-RSH-CAM's step from its k-point to the true top, and the gap of 0.5 eV is DD-RSH-CAM's by our DFT code. DD-RSH-CAM's share of exact exchange falls from 100% at short range to 8% at long range, which is the inverse of the crystal's electronic permittivity, and is half way between at 0.4 Å.", "At each structure's end our DFT code searched for a lower electronic state, with the net spin free. The atoms were held in that search, so it can miss a state that is lower only once they have moved. For the states that count it found none more than 0.03 eV lower.", "With r²SCAN+rVV10, VASP also relaxed the states that are stable or nearly so in a larger supercell, of 128 atoms whose images lie 17.2 Å apart, and corrected them likewise. That changed their energies by +0.04 eV at +1, +0.07 eV at 0 and +0.38 eV at −1. In that cell they and the perfect crystal were last relaxed with four k-points in place of one, which by itself changed their energies by up to 0.13 eV. DD-RSH-CAM wasn't run in that cell, and its energies at those charges are given the same changes. Any other charge takes the change of the nearest one that was repeated, or of that one's earlier structure where the larger cell chose another.", "As the Fermi level rises through the gap, the defect's charge goes from +1 to 0. (+1/0) lies 0.36 eV above the valence-band top and 0.17 eV below the conduction-band bottom. No negative state was found to be stable in the gap.", "Counting from the valence-band top, the study from r²SCAN+rVV10's energies, in HSE06's gap of 0.4 eV, has (+1/0) at 0.29 eV. That puts (+1/0) 0.14 eV below HSE06's conduction-band bottom.", "At a charge of 0, with one unpaired electron and 51% of the atoms' spin on one As, it has 1 As at 1.77 Å and 2 In at 2.09 to 2.13 Å, and one As atom has moved 0.7 Å away from it. At a charge of +1, with two unpaired electrons and 67% of the atoms' spin on one N and one As, it has 1 As at 1.77 Å, and one As atom has moved 0.8 Å away from it.", "At a charge of −1 it can rearrange, but the best such structure that was found misses being stable by 0.62 eV where it comes nearest: it has 1 As at 1.80 Å and 2 In at 2.06 to 2.19 Å, and one In atom has moved 1.2 Å towards it.", "The defect's own relaxation in DD-RSH-CAM gained 0.02 eV at +1, 0.04 eV at 0, 0.03 eV at −1, 0.02 eV at −2 and 0.03 eV at −3.", "At a charge of 0 the defect can capture a hole from the valence-band top, which frees 0.36 eV. The atoms then move, by 3.2 amu^½ Å in mass-weighted distance, and give 0.31 eV to phonons. Of that relaxation, 0.05 eV is the correction for the cell's size, mostly for the ions' polarisation beyond it. The motion and its forces are only those within the cell. By the forces that set off that motion, the phonons' mean energy is 23 meV. Any error in DD-RSH-CAM's gap passes into these energies. This hybrid's light, as it's calculated here, wasn't checked against measurement. In r²SCAN+rVV10 a larger supercell with four k-points makes the relaxation energy 38% lower. If the defect's level is nearly degenerate, those four can hide a real Jahn–Teller distortion, and that cell's value may itself be too low. Neither cell's value is known to be right. This capture's own is the first cell's, so it and the distance, Huang–Rhys factor, barrier and emission that go with it can't be trusted. The zero-phonon line doesn't depend on it.", "The search can miss holes that are trapped on separate anions, and the hybrid was given a further start for them only where its notes say so, on one choice of atoms. So a state with several holes may lie lower than any here, by some tenths of an eV or more, which would move or add levels on the valence band's side."]}, "run_times": ["HSE06 single point, with a search for lower states, in our DFT code (54 atoms): 15 s on one H200.", "HSE06 relaxation, with a search for lower states, in our DFT code (54 atoms): 22 s on one H200.", "HSE06 band edges of the host in our DFT code (2 atoms): 7 s on 16 vCPUs (AMD EPYC).", "HSE06 relaxation, with a search for lower states, in our DFT code, 7 runs (55 atoms): 1,932 to 4,087 s each on 8 vCPUs (AMD EPYC, Intel Xeon).", "DD-RSH-CAM single point, with a search for lower states, in our DFT code (54 atoms): 33 s on one H200.", "DD-RSH-CAM relaxation, with a search for lower states, in our DFT code (54 atoms): 12 s on one H200.", "DD-RSH-CAM band edges of the host in our DFT code (2 atoms): 28 s on 16 vCPUs (Intel Xeon).", "DD-RSH-CAM relaxation, with a search for lower states, in our DFT code, 7 runs (55 atoms): 1,960 to 5,859 s each on 8 vCPUs (AMD EPYC, Intel Xeon).", "HSE06 single point, with a search for lower states, in our DFT code (55 atoms): 2,373 s on 8 vCPUs (Intel Xeon).", "DD-RSH-CAM single point, with a search for lower states, in our DFT code (55 atoms): 884 s on 8 vCPUs (AMD EPYC).", "HSE06 single point of a reference in our DFT code (2 atoms): 8 s on 8 vCPUs (AMD EPYC).", "r²SCAN+rVV10 single point, with a search for lower states, in our DFT code, 3 runs (54 to 55 atoms): 56 to 278 s each on 8 vCPUs (AMD EPYC).", "r²SCAN+rVV10 single point of a reference in our DFT code (2 atoms): 3 s on 8 vCPUs (AMD EPYC)."]}